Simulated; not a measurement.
{"formula": "Nb2Co3Ir3", "space_group": "Pmmm", "property": "electric field gradients and quadrupole couplings", "method": {"name": "r²SCAN", "program": "dft", "known_error": "These runs use the DFT code's usual PAW data, as the ground state did."}, "notes": ["The gradients are for atoms at rest. Vzz is the tensor's principal value of largest size. A coupling is the size of eQVzz/h, for the isotope's tabulated quadrupole moment Q (Stone, IAEA, INDC(NDS)-0833, 2021). A site's number counts its element's sites in the structure's order.", "Spin–orbit coupling is left out, which can move the gradients at and beside Ir. In our tests it moved some heavy elements' by next to nothing, and Bi's in Bi₂Se₃ by over half.", "The gradients are those of the magnetic state, whose order, uneven filling of the orbitals or slight distortion can give a site a gradient or an asymmetry that the structure's symmetry forbids. Where it makes a site's atoms differ, the largest is given. An NQR line leaves out the hyperfine field of that order, which would split it.", "The remaining notes are on the crystal's structure and ground state.", "r²SCAN puts the magnetic metals Cr, Fe and Co too low in energy beside many of their compounds, so one that has been made can seem unstable, most of all where that element is among its competing phases.", "r²SCAN can give a metal moments that are too large, or that the real one lacks, and can choose the wrong order."], "caution": "Some of these results are doubtful; see the notes after them.", "structure": {"cell": {"a": 3.737, "b": 3.845, "c": 7.565}, "sites": [["Nb", "2q", 0, 0, 0.2416], ["Co", "1b", 0.5, 0, 0], ["Co", "1e", 0, 0.5, 0], ["Co", "1g", 0, 0.5, 0.5], ["Ir", "1d", 0.5, 0, 0.5], ["Ir", "2t", 0.5, 0.5, 0.2412]], "relaxed_in": "r²SCAN", "starting_structure": "a calculated one from the Alexandria database"}, "values": {"sites": {"Nb": {"Vzz_1e21_V_per_m2": -2.03, "asymmetry": 0.91, "isotope": "93Nb", "quadrupole_coupling_size_MHz": 15.7, "highest_NQR_line_MHz": 2.43}, "Co1": {"Vzz_1e21_V_per_m2": -1.93, "asymmetry": 0.99, "isotope": "59Co", "quadrupole_coupling_size_MHz": 19.6, "highest_NQR_line_MHz": 3.76}, "Co2": {"Vzz_1e21_V_per_m2": -2.8, "asymmetry": 0.76, "isotope": "59Co", "quadrupole_coupling_size_MHz": 28.4, "highest_NQR_line_MHz": 5.72}, "Co3": {"Vzz_1e21_V_per_m2": -3.59, "asymmetry": 0.01, "isotope": "59Co", "quadrupole_coupling_size_MHz": 36.4, "highest_NQR_line_MHz": 7.81}, "Ir1": {"Vzz_1e21_V_per_m2": 11.7, "asymmetry": 0.15, "Vzz_axis": "along a", "isotope": "191Ir", "quadrupole_coupling_size_MHz": 232, "highest_NQR_line_MHz": 116}, "Ir2": {"Vzz_1e21_V_per_m2": 8.87, "asymmetry": 0.09, "Vzz_axis": "along a", "isotope": "191Ir", "quadrupole_coupling_size_MHz": 175, "highest_NQR_line_MHz": 87.7}}}, "ground_state": {"method": "r²SCAN", "program": "dft", "energy_above_hull_meV_per_atom": 43, "magnetic_order": "antiferromagnetic", "kind_of_order_is_decided_in_this_method": false}, "notes_on_the_results": {"notes": ["By Löwdin's projections in the DFT code, Ir1's d orbitals hold 7.96 electrons, and dxy + dx²−y² − (dxz + dyz)/2 − dz² is −0.02, with z along the axis of Vzz; Ir2's d orbitals hold 7.96 electrons, and dxy + dx²−y² − (dxz + dyz)/2 − dz² is 0.00, with z along the axis of Vzz. These counts move charge from anions to cations, so they compare only between sites with like neighbours, and to about 0.03 electron. A positive imbalance makes Vzz more positive, but uneven p orbitals, which aren't counted, often outweigh it.", "The gradient at Ir1 and Ir2 is less sure than the known error says.", "At Nb, Co1, Co2 and Co3, a coarser mesh of k-points may change the gradient by up to a quarter, or by 0.04 × 10²¹ V/m² where it is small.", "Where the asymmetry is near 1, Vzz's sign and axis say little.", "The remaining notes are on the crystal's structure and ground state.", "In its magnetic order, a distortion shifts atoms by up to 0.02 Å, which is averaged out in the structure that is given."]}, "run_times": {"this_property": ["r²SCAN single point with electric field gradients (16 atoms, 882 k-points, spin-polarised): 10 min on 16 vCPUs (Intel Xeon).", "r²SCAN single point with electric field gradients on a coarser k-mesh as a check (16 atoms, 400 k-points, spin-polarised): 3.3 min on 16 vCPUs (Intel Xeon).", "r²SCAN single point (16 atoms, 400 k-points, spin-polarised): 3.8 min on 16 vCPUs (AMD EPYC).", "Together these used 4.7 vCPU-hours."]}}